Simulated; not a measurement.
{"formula": "Sr2In2O5", "space_group": "Ima2", "property": "point defect", "of": {"defect": "In on Sr's site"}, "method": {"name": "r²SCAN supercell at one k-point, searched from several starting structures in PBEsol, relaxed in VASP, given its energies by single points in our DFT code, corrected for its size, and set against HSE06's band edges", "program": "VASP 6.6.1 for the supercells' structures, with our DFT code for their energies, our DFT code for the band edges and the permittivity, and pydefect 0.10.1 for the correction", "known_error": "This sort of defect wasn't checked systematically, but donors' levels deeper than 0.1 eV were 0.4 eV from measured ones on average, and anion vacancies' 0.6 eV; formation energies were 0.5 eV off for Schottky and Frenkel pairs, nearly all in halides, and a like calculation of neutral oxygen vacancies was 0.8 eV off. All those tests but the oxygen vacancies' had VASP's energies for the supercells, and not our DFT code's. The cells weren't relaxed again in our DFT code, which would usually change the energies only slightly."}, "notes": ["Charges from +1 to −1 were calculated, in a supercell of 90 atoms whose images lie 12.2 Å apart. There, at one mean-value k-point, away from Γ, VASP relaxed nine defect structures with PBEsol, and then, with r²SCAN, the best at each charge that the defect held. A relaxation stops, often at its first step in the second functional, once it is predicted to gain under 4 meV more in the first or 8 meV in the second, and that gain is counted. One that runs out of steps may have up to 50 meV left. The size correction (after Kumagai and Oba) uses a static permittivity of 11.4 to 15.8 by axis.", "The remaining notes are on the crystal's structure and ground state.", "The gap of an oxide of Zn, Cd, In or tetravalent Sn in r²SCAN is often half the real one."], "caution": "Some of these results are doubtful; see the notes after them.", "values": {"host_band_gap_eV": 2.3, "stable_charges": [1, 0], "transition_levels": [{"charges": "+1/0", "above_valence_band_eV": 2.28, "below_conduction_band_eV": 0.03, "kind": "shallow donor"}], "formation_energy_with_fermi_level_at_valence_band_top_eV": {"+1": -0.56, "0": 1.72, "-1": 4.21}, "formation_energy_with_fermi_level_in_mid_gap_eV": 0.59, "growth_for_these_energies": {"favours_the_defect": "most", "chemical_potentials_from_elements_at_0_K_eV": {"In": 0.0, "Sr": -2.7}, "in_equilibrium_with": ["the phases into which the crystal would decompose, in its place", "elemental In", "solid SrIn₂O₄ from the Materials Project"]}, "opposite_growth": {"chemical_potentials_from_elements_at_0_K_eV": {"In": -3.22, "Sr": -4.85}, "in_equilibrium_with": ["the phases into which the crystal would decompose, in its place", "O₂ gas at 1000 K and 1 bar", "solid SrO from the Materials Project"], "adds_to_formation_energy_eV": 1.07}}, "structure": {"cell": {"a": 15.862, "b": 6.066, "c": 5.837}, "sites": [["Sr", "8c", 0.107, 0.025, 0], ["In", "4a", 0, 0, 0.4866], ["In", "4b", 0.25, 0.5634, 0.028], ["O", "4b", 0.25, 0.6178, 0.3858], ["O", "8c", 0.0161, 0.7442, 0.2403], ["O", "8c", 0.1385, 0.0782, 0.4436]], "relaxed_in": "r²SCAN", "starting_structure": "a measured one from the Crystallography Open Database"}, "ground_state": {"method": "r²SCAN", "program": "our DFT code", "energy_above_hull_meV_per_atom": 46, "magnetic_order": "none"}, "notes_on_the_results": {"notes": ["Aligned by the mean electrostatic potential, HSE06's valence-band top lies 0.61 eV below r²SCAN's, and its conduction-band bottom 0.22 eV above r²SCAN's, whose gap is 1.47 eV with the supercell's settings. Unless it is said below, a deep level stays put while those edges move, so its depth changes by that edge's shift.", "The formation energies and levels are from single points in our DFT code with r²SCAN, at the same k-point, on the structures that VASP relaxed: the perfect cell's and the defect's at charges of +1 and −1. The elements' energies are our DFT code's too, as the chemical potentials are. The structures, the spins, the orbitals that decide which states count and the band masses are VASP's. So are r²SCAN's own gap and band edges above.", "The level (+1/0) is shallow: no deeper state of its electron was found by a search that began in PBEsol, and a hydrogen-like model with a calculated band mass of 0.33 free-electron masses binds it by roughly 0.027 eV. No negative state was found to be stable in the gap (though the crossing (+1/−1) lies only 0.08 eV inside the conduction band).", "At a charge of +1, it has 6 O at 2.25 to 2.33 Å, where Sr had 7 O at 2.48 to 2.81 Å (of which 1 O is now 3.19 Å away).", "At a charge of −1 it or the atoms near it can rearrange, but the best such structure that was found misses being stable by 0.19 eV where it comes nearest: it has 3 O at 2.31 to 2.54 Å, where Sr had 7 O at 2.48 to 2.81 Å (of which 4 O are now 3.03 to 3.22 Å away), and lies 0.4 Å off the site.", "These energies put the crystal 46 meV per atom above its competing phases of other formulas, so it is taken as level with them, which narrows the chemical potentials' range or fixes them.", "At a charge of −1 the extra electrons spread widely from each of the search's usual starting structures that settled in PBEsol, whose conduction band lies too low. So four distorted starting structures were relaxed again at a k-point where that band lies 0.41 eV higher. The lowest structure that kept those electrons localised was relaxed in r²SCAN at the usual k-point, and kept them there too.", "O₂ is taken as no richer than at 1000 K and 1 bar, and all else is at 0 K. With the Fermi level less than 0.56 eV above the valence-band top its energy is below zero, so it would form until it had pushed the Fermi level back.", "Places off the site weren't searched at a charge of +1, and so small an ion may lie lower at one. Only the nearest neighbours are listed, so longer bonds may be left out."]}, "run_times": {"this_property": ["Our DFT code, r²SCAN single point, 4 runs: from 14 s (18 atoms, 32 k-points) to 37 s (90 atoms, 1 k-point, charged cell) on 4 vCPUs (Intel Xeon), summing to 2.0 min.", "Our DFT code, HSE06 single point (18 atoms, 64 k-points): 2.0 min on 16 vCPUs (AMD EPYC).", "Our DFT code, r²SCAN single point with band energies (18 atoms, 64 k-points, bands at 4 k-points): 25 s on 4 vCPUs (Intel Xeon).", "Our DFT code, r²SCAN DFPT Γ-point phonons, permittivity and Born charges with their ground state (18 atoms, 120 k-points, further k-points of its own for the field's response): 1.8 min on 16 vCPUs (AMD EPYC).", "pydefect, finite-size charge corrections, 10 runs: 2 s each on 4 vCPUs, summing to 20 s.", "Its runs, timed or not, include those on the perfect crystal, and any on an element, but not those behind its hull of competing phases."]}}